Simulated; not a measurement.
{"formula": "V3Mo3Ge2", "space_group": "R32", "property": "optical response and colour of a metal", "method": {"name": "r²SCAN", "program": "dft", "known_error": "In our tests on 21 metals, its reflectance near 633 nm missed the measured one by 4 percentage points in the median, but by 19 to 28 in copper, TiN and AuAl₂, and in an earlier test by 38 in VN."}, "notes": ["The spectrum is that of independent particles, without local fields or spin–orbit coupling. The free electrons' damping isn't calculated, but taken as 0.1 eV. The transitions between bands are smeared by 0.1 eV, and their lifetimes, which would smooth peaks and dips, are left out.", "A reflectance is a flat surface's at normal incidence, and the colour is that of its mirror reflection in daylight. They and ε are means over polarisations. The film is free-standing and has that mean ε, and the sunlight is AM1.5G. The sphere is far smaller than the wavelength, and a value for a range is a mean over photon energy.", "The lowest plasmon is taken as the first energy at which ε₁ rises through zero with an ε₂ under 2, or under 5 if that zero is sharp. The strongest peak of energy loss can lie far higher. Over 8 eV ε₁ often grazes zero, so the plasmon can be many eV wide, and another zero could have counted. Its energy hasn't been tested against measurement."], "structure": {"cell": {"a": 6.833, "c": 8.354}, "sites": [["V", "9d", 0.2529, 0, 0], ["Mo", "9e", 0.7519, 0, 0.5], ["Ge", "6c", 0, 0, 0.2416]], "relaxed_in": "r²SCAN", "starting_structure": "a calculated one, made by putting other elements into a structure from the Materials Project or the Crystallography Open Database and relaxing it with the learned potential PET-OMat"}, "values": {"unscreened_plasma_energy_of_free_electrons_eV": 3.02, "polarisation_of_plasmon_and_onset": "none, as they are those of the mean ε", "lowest_plasmon_eV": 22.0, "interband_onset_eV": null, "reflectance_percent": {"450 nm": 60, "550 nm": 61, "633 nm": 61, "650 nm": 61}, "permittivity_at_633_nm": {"ε1": 5.5, "ε2": 37}, "interband_ε2": {"0.5 eV": 58, "0.75 eV": 59, "1 eV": 56, "1.25 eV": 44, "1.5 eV": 41, "2 eV": 36, "3 eV": 26, "5 eV": 8.8}, "colour_CIELAB": {"L*": 82, "a*": 0, "b*": 1, "C*": 1}, "sunlight_absorbed_by_an_opaque_piece_percent": 38, "daylight_through_a_10_nm_film_percent": 12, "width_of_hyperbolic_range_eV": 0.0, "absorption_of_a_small_sphere_in_water_um2_per_um3": {"400 to 700 nm": 8.4, "700 to 1350 nm": 3.0}, "mean_interband_ε2_from_800_to_2500_nm": 51}, "ground_state": {"method": "r²SCAN", "program": "dft", "energy_above_hull_meV_per_atom": 0, "magnetic_order": "none"}, "notes_on_the_results": {"notes": ["The free electrons' plasma energy is 3.02 eV (3.0 across c and 3.1 along c). The mean ε₁ first rises through zero at 0.42 eV, but with an ε₂ of 80 that is too damped to count as a plasmon. The lowest zero that is sharp, or has little loss, is the plasmon at 22.00 eV.", "The mean ε₂ of the transitions between bands is already over 1 at 0.3 eV, the lowest energy that is looked at, so no onset is given. A clear window, in which it stays under 1 just above the plasmon, is looked for only where the plasmon lies under 5 eV.", "The absorption of a small sphere of it in water has no strong, clear peak between 0.5 and 5 eV, but rises to 61 μm² per μm³ by 5 eV. The sphere's plasmon needs ε₁ near −3.5 and a small ε₂.", "From 2.34 eV to 2.43 eV, ε₁ is negative for one polarisation and positive for another. But to count as hyperbolic it has to be larger in size than ε₂ in both, and no such range is 0.05 eV wide. Within that stretch it comes nearest at 2.39 eV, where ε is 0.92 + 33i across c and −0.86 + 34i along c."]}, "run_times": {"this_property": ["r²SCAN single point with independent-particle optics (8 atoms, 9×9×9 k-mesh, 66 empty bands): 12 min on 4 vCPUs (AMD EPYC)."]}}